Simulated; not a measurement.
{"formula": "GdAsTe", "space_group": "Pnma", "property": "orbital make-up of the electronic states", "method": {"name": "r²SCAN+rVV10, with Löwdin's projections of the states", "program": "our DFT code", "known_error": "In our tests on 61 crystals, our DFT code and VASP agreed within 0.05 eV on a centre and 1 point on a share nine times in ten, but another choice of orbitals often changes a share by 10 to 60% of itself, and typically moves a centre by 0.1 eV, or by 0.3 for an early metal's d and 0.7 for a metal's p."}, "notes": ["Our DFT code projects the states on free atoms' orbitals, made orthogonal by Löwdin's method, and our own script averages over energy, so counts and shares are approximate.", "A shell's centre is the mean energy of the middle 80% of its filled states, over all its element's atoms, and its marks are the means around their 10% and 90% points. Its count includes its share of the bonds, so a formally empty shell has one too.", "r²SCAN puts Gd's filled 4f states about 3 eV too high, and its empty ones too low.", "Energies are from the valence-band top, and states are counted down to −12 eV, or −17 for Gd 5d, As 4s, As 4p, Te 5s and Te 5p. A shell may have gaps between its marks, so its centre is a mean and needn't be a level. Weight in a distant band can pull a mark far out, and the centre too.", "The shares of the highest filled and the lowest empty state are means over any states that are degenerate with them. Those within 0.3 eV can differ, since a flatter band nearby can outweigh that state.", "The rest of the states lies in shells that aren't named, such as most elements' outer s, or in no orbital, as between the atoms. Most metals' empty p shells aren't projected on, so their neighbours' counts and shares take in part of that weight.", "The d shell of Gd is wide enough to take in part of the neighbours' states, so its weight in the filled states can be too high.", "These states are calculated without spin–orbit coupling, which would split Gd 4f and Te 5p.", "The remaining notes are on the crystal's structure and ground state.", "r²SCAN+rVV10 can choose the wrong magnetic order, or give one to a crystal that really has none."], "caution": "The crystal's structure or ground state is in some doubt; see the notes after the results.", "structure": {"cell": {"a": 7.58, "b": 4.061, "c": 9.965}, "sites": [["Gd", "4c", 0.2296, 0.25, 0.1582], ["As", "4c", 0.0948, 0.25, 0.4609], ["Te", "4c", 0.0862, 0.25, 0.8511]], "relaxed_in": "r²SCAN+rVV10", "starting_structure": "a measured one from the Crystallography Open Database"}, "values": {"filled_shells": {"Gd 5d": {"electrons_per_atom": 2.1, "centre_eV": null, "lower_mark_eV": null, "upper_mark_eV": -1.1}, "Gd 4f": {"electrons_per_atom": 7.1, "centre_eV": -5.4, "lower_mark_eV": -5.4, "upper_mark_eV": -5.4}, "As 4s": {"electrons_per_atom": 1.7, "centre_eV": -10.7, "lower_mark_eV": -12.9, "upper_mark_eV": -5.7}, "As 4p": {"electrons_per_atom": 3.4, "centre_eV": -3.0, "lower_mark_eV": -6.6, "upper_mark_eV": -1.1}, "Te 5s": {"electrons_per_atom": 1.7, "centre_eV": -11.16, "lower_mark_eV": -11.7, "upper_mark_eV": -9.6}, "Te 5p": {"electrons_per_atom": 4.4, "centre_eV": -2.69, "lower_mark_eV": -4.6, "upper_mark_eV": -1.2}}, "shares_within_0.3_eV_of_the_valence_band_top_percent": {"As 4p": 41, "Te 5p": 34, "Gd 5d": 10, "As 4s": 5, "Gd 4f": 4, "Te 5s": 2, "the rest": 4}, "shares_within_0.3_eV_of_the_conduction_band_bottom_percent": {"As 4p": 37, "Gd 5d": 30, "Te 5p": 11, "Gd 4f": 8, "As 4s": 5, "Te 5s": 2, "the rest": 8}, "shares_of_the_highest_filled_state_percent": {"As 4p": 40, "Te 5p": 38, "Gd 5d": 6, "As 4s": 5, "Gd 4f": 5, "Te 5s": 2, "the rest": 5}, "shares_of_the_lowest_empty_state_percent": {"As 4p": 41, "Gd 5d": 29, "As 4s": 8, "Te 5p": 7, "Gd 4f": 5, "Te 5s": 1, "the rest": 8}}, "ground_state": {"method": "r²SCAN+rVV10", "program": "our DFT code", "energy_above_hull_meV_per_atom": 0, "magnetic_order": "antiferromagnetic"}, "notes_on_the_results": {"notes": ["Part of Gd 5d lies far down, among the s bands, which pull its lower mark down to −10.3 eV, and can pull its centre too, which comes out at −3.25 eV, so neither is given as a value.", "The remaining notes are on the crystal's structure and ground state.", "In r²SCAN+rVV10, a gap as narrow as this crystal's is often half the real one, or less."]}, "run_times": {"this_property": ["Our DFT code, r²SCAN+rVV10 single point with density of states (12 atoms, 84 k-points, 672-point k-mesh for the density of states, spin-polarised): 2.9 min on 16 vCPUs (AMD EPYC)."]}}